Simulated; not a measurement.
{"formula": "Al2CS", "space_group": "I-42d", "property": "relaxed structure and formation energy", "method": {"name": "r²SCAN", "program": "dft", "known_error": "On compounds other than oxides and halides in our tests, it missed measured formation enthalpies by 0.06 eV per atom and volumes by 1.6% on average. Its competing phases and elements may have used any of our builds. Put on one zero, their energies agreed within 0.13 meV per atom in nine of ten, but about one magnetic run in fifty ended in another state."}, "notes": ["A learned potential took the relaxation's first steps, and DFT finished it. No distortion of lower symmetry was looked for, except any that an order of spins or orbitals brings, so the crystal may be unstable against one.", "The hull is built from a list of measured and predicted phases of these elements, in the same method. Most of those were relaxed by a learned potential and then loosely by DFT, which in a few left the potential's cell as it was.", "Our list of phases has no other structure of this formula, so none was compared.", "The gap in r²SCAN is typically 20 to 30% too narrow, by our tests."], "values": {"formation_energy_eV_per_atom": -0.718, "energy_above_hull_meV_per_atom": 0, "cohesive_energy_eV_per_atom": 5.16, "band_gap_eV": 2.07, "gap_is_direct": true, "least_direct_gap_eV": 2.07, "density_g_per_cm3": 2.67, "volume_Å3_per_atom": 15.21, "magnetic_order": "none", "dimensions_of_bonding": 3, "is_polar": false, "nearest_neighbours_Å": {"Al–C": 1.95, "Al–S": 2.38}, "neighbours": {"Al": "2 C at 1.95 Å (126° apart) and 2 S at 2.38 Å [AlC₂S₂ tetrahedron, angles 94 to 126°]", "C": "4 Al at 1.95 Å", "S": "4 Al at 2.38 Å"}, "shortest_distances_of_other_pairs_Å": {"Al–Al": 3.07}, "lowest_mixture_of_other_formulas": [{"formula": "Al4CS4", "space_group": "I-4", "share_of_atoms": 0.562, "formation_energy_eV_per_atom": -1.065, "structure_is_from": "our own calculations"}, {"formula": "Al4C3", "space_group": "R-3m", "share_of_atoms": 0.438, "formation_energy_eV_per_atom": -0.22, "structure_is_from": "the Materials Project"}], "energy_above_that_mixture_meV_per_atom": -23}, "structure": {"cell": {"a": 5.015, "c": 9.68}, "sites": [["Al", "8d", 0.1762, 0.25, 0.125], ["C", "4a", 0, 0, 0], ["S", "4b", 0, 0, 0.5]], "relaxed_in": "r²SCAN", "before_relaxation": {"source": "a calculated one from the Open Quantum Materials Database", "space_group": "I-42d", "cell": {"a": 5.037, "c": 9.733}, "sites": [["Al", "8d", 0.176, 0.25, 0.125], ["C", "4a", 0, 0, 0], ["S", "4b", 0, 0, 0.5]]}}, "notes_on_the_results": {"notes": ["Through its 2 C and 2 S, Al shares corners with 12 Al (Al–C/S–Al 103 to 119°).", "The formation energy is relative to fcc Al, graphite and orthorhombic S₈.", "The relaxed crystal is itself among the listed phases, one from OQMD.", "No moments survive from a start with parallel spins.", "The band gap is direct, at Γ."]}, "run_times": {"relaxation_and_ground_state": ["r²SCAN single point, 2 runs (8 atoms): 4 s (75 k-points, spin-polarised) and 8 s (400 k-points) on 4 vCPUs.", "r²SCAN relaxation (8 atoms, 75 k-points, 5 steps): 5 s on 4 vCPUs (AMD EPYC 9R45).", "r²SCAN single point with band energies, 2 runs (8 atoms, 75 k-points): 5 s (bands at 61 k-points) and 5 s (bands at 10 k-points) on 4 vCPUs.", "Together these used 1.8 vCPU-minutes."]}}